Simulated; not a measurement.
{"formula": "Ra2AcRuO6", "space_group": "R-3", "property": "refractive index and optical absorption", "method": {"name": "r²SCAN by independent particles, moved to HSE06's gap, without excitons, local fields, phonons or spin–orbit coupling", "program": "dft", "known_error": "We have no test on magnets, and in our tests on 54 other crystals with direct gaps over 1.2 eV, it missed the refractive index measured below the gap by 3% on average."}, "notes": ["In a magnet one shift for all transitions is crude, and those within an ion's own shell, which colour many such crystals, are missing.", "Spin–orbit coupling, which is left out, may change the gap and this spectrum.", "The onsets share the error of HSE06's gap. In our one test on a magnet of a 4d or 5d metal HSE06's gap was about 2 eV wider than the measured one, and in 44 magnetic insulators of 3d metals it missed by 0.7 eV on average.", "The remaining notes are on the crystal's structure and ground state.", "Nearly all the compounds of Ra from which the hull is built are copies of like elements' compounds, so a missing competing phase is likelier than usual.", "The magnetic orders were compared without spin–orbit coupling, which is strong on Ru, and can change which is lowest.", "r²SCAN can choose the wrong magnetic order, or give one to a crystal that really has none."], "caution": "Some of these results are doubtful; see the notes after them.", "values": {"refractive_index_at_long_wavelengths": 2.22, "electronic_permittivity": 4.92, "refractive_index_at_589_nm": 2.33, "birefringence_at_long_wavelengths": 0.021, "birefringence_at_589_nm": 0.037, "abbe_number": null, "onset_of_direct_absorption_at_1_per_μm_eV": 3.01, "onset_above_band_gap_eV": 0.5, "onset_of_direct_absorption_at_10_per_μm_eV": 3.12, "direct_absorption_at_589_nm_per_μm": 0, "efficiency_of_an_ideal_solar_cell_0.5_μm_thick_by_direct_absorption_percent": 4.6}, "structure": {"cell": {"a": 6.213, "c": 15.097}, "sites": [["Ra", "6c", 0, 0, 0.251], ["Ac", "3a", 0, 0, 0], ["Ru", "3b", 0, 0, 0.5], ["O", "18f", 0.0368, 0.4896, 0.2417]], "relaxed_in": "r²SCAN", "starting_structure": "a guess, made by putting other elements into another crystal's structure, with its cell estimated from like compounds, by learned potentials and a fit to DFT's volumes"}, "ground_state": {"method": "r²SCAN", "program": "dft", "energy_above_hull_meV_per_atom": 0, "magnetic_order": "antiferromagnetic"}, "notes_on_the_results": {"notes": ["Every transition is moved up by 1.25 eV, which makes the least direct gap 2.60 eV, as in HSE06. The band gap in HSE06 is 2.51 eV, and without phonons nothing is absorbed between the two.", "The transition across r²SCAN's least direct gap is weak: its Kane energy 2|p|²/m is 0.02 eV, as a mean over polarisations (0.02 across c and 0.03 along c). That is summed over the 2 transitions within about 0.03 eV of the lowest. No transition at that point up to 3.0 eV higher has a mean Kane energy of 1 eV.", "Direct absorption that is under 1 per μm, but can still matter in a thick piece, begins at the least direct gap of 2.60 eV.", "The polarisations' onsets lie close together: their spread, from where one reaches 1 per μm to where all do, is 0.04 eV.", "Up to 10 eV, the mean ε₂, smoothed by 0.1 eV, has peaks of 3.2 at 3.2 eV, 5.3 at 4.5 eV, 5.0 at 6.7 eV and 6.6 at 8.4 eV.", "The mean index rises by 0.1187 from 656 to 486 nm, for an Abbe number of 11.2, which doesn't count, since the crystal absorbs at or near those wavelengths.", "Sunlight (AM1.5G) offers 6.1 mA/cm² above the band gap of 2.51 eV, of which a film 500 nm thick on a mirror, with no reflection at its front, absorbs 2.3 by direct transitions. With only the radiative loss of a perfect absorber with that gap, a film's efficiency would be 4.6%.", "The order of its spins splits polarisations that the given structure makes alike, so the spread of the onsets is unsure, and the birefringence may owe something to that order.", "The remaining notes are on the crystal's structure and ground state.", "Without a U, the gap in r²SCAN of a compound with moments on an open d shell can be several times too narrow."]}, "run_times": {"this_property": ["HSE06 single point with band energies (20 atoms, 12 k-points, bands at 9 k-points, spin-polarised): 81 s on 32 vCPUs (Intel Xeon).", "r²SCAN single point with independent-particle optics, 2 runs (20 atoms, 108 k-points, spin-polarised): 67 s (1 k-point for the optics, 81 empty bands) and 2.6 h (122 empty bands, k·p interpolation between the k-points) on 16 vCPUs (Intel Xeon).", "Together these used 42 vCPU-hours."]}}